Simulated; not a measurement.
{"formula": "Ca2TeSe", "space_group": "P4/mmm", "property": "electric field gradients and quadrupole couplings", "method": {"name": "r²SCAN+rVV10", "program": "dft", "known_error": "In our tests on 74 crystals, 83 quadrupole couplings of various elements lay typically 10% from the measured ones, and within 25% four times in five, though small ones can be far off."}, "notes": ["The gradients are for atoms at rest. Vzz is the tensor's principal value of largest size. A coupling is the size of eQVzz/h, for the isotope's tabulated quadrupole moment Q (Stone, IAEA, INDC(NDS)-0833, 2021). A site's number counts its element's sites in the structure's order.", "Spin–orbit coupling is left out, which can move the gradients at and beside Te. In our tests it moved some heavy elements' by next to nothing, and Bi's in Bi₂Se₃ by over half.", "The remaining notes are on the crystal's structure and ground state.", "The gap in r²SCAN+rVV10 is typically 20 to 30% too narrow, by our tests.", "With spin–orbit coupling a gap in r²SCAN+rVV10 is usually too narrow, so it needn't be nearer the real one than the gap without."], "caution": "The crystal's structure or ground state is in some doubt; see the notes after the results.", "values": {"sites": {"Ca1": {"Vzz_1e21_V_per_m2": -0.7, "asymmetry": 0.0, "Vzz_axis": "along c (towards a neighbouring Te)", "isotope": "43Ca", "quadrupole_coupling_size_MHz": 0.687, "highest_NQR_line_MHz": 0.147}, "Ca2": {"Vzz_1e21_V_per_m2": 0.71, "asymmetry": 0.0, "Vzz_axis": "along c (towards a neighbouring Se)", "isotope": "43Ca", "quadrupole_coupling_size_MHz": 0.699, "highest_NQR_line_MHz": 0.15}, "Te": {"Vzz_1e21_V_per_m2": 0.12, "asymmetry": 0.0}, "Se": {"Vzz_1e21_V_per_m2": -0.041, "asymmetry": 0.0}}}, "structure": {"cell": {"a": 4.345, "c": 6.145}, "sites": [["Ca", "1a", 0, 0, 0], ["Ca", "1d", 0.5, 0.5, 0.5], ["Te", "1b", 0, 0, 0.5], ["Se", "1c", 0.5, 0.5, 0]], "relaxed_in": "r²SCAN+rVV10", "starting_structure": "a calculated one from the Alexandria database"}, "ground_state": {"method": "r²SCAN+rVV10", "program": "dft", "energy_above_hull_meV_per_atom": 49, "magnetic_order": "none"}, "notes_on_the_results": {"notes": ["The remaining notes are on the crystal's structure and ground state.", "Another structure of this formula, one from Alexandria in space group R-3m, lies 28 meV per atom below the crystal."]}, "run_times": {"this_property": ["r²SCAN+rVV10 single point with electric field gradients (4 atoms, 360 k-points): 7 s on 4 vCPUs (AMD EPYC)."]}}